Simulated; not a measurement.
{"formula": "CaY3Te4", "space_group": "Cmmm", "property": "optical response and colour of a metal", "method": {"name": "r²SCAN+rVV10", "program": "dft", "known_error": "In our tests on 21 metals, its reflectance near 633 nm missed the measured one by 4 percentage points in the median, but by 19 to 28 in copper, TiN and AuAl₂, and in an earlier test by 38 in VN."}, "notes": ["The spectrum is that of independent particles, without local fields or spin–orbit coupling. The free electrons' damping isn't calculated, but taken as 0.1 eV. The transitions between bands are smeared by 0.1 eV, and their lifetimes, which would smooth peaks and dips, are left out.", "A reflectance is a flat surface's at normal incidence, and the colour is that of its mirror reflection in daylight. They and ε are means over polarisations. The film is free-standing and has that mean ε, and the sunlight is AM1.5G. The sphere is far smaller than the wavelength, and a value for a range is a mean over photon energy. The dip is the lowest clear local minimum from 390 to 750 nm, and its place is only rough.", "The lowest plasmon is taken as the first energy at which ε₁ rises through zero with an ε₂ under 2, or under 5 if that zero is sharp. The strongest peak of energy loss can lie far higher. Over 8 eV ε₁ often grazes zero, so the plasmon can be many eV wide, and another zero could have counted. Its energy hasn't been tested against measurement."], "values": {"unscreened_plasma_energy_of_free_electrons_eV": 4.53, "least_unscreened_plasma_energy_over_polarisations_eV": 4.23, "polarisation_of_plasmon_and_onset": "along c", "lowest_plasmon_eV": 15.63, "interband_onset_eV": null, "reflectance_percent": {"450 nm": 16, "550 nm": 9, "633 nm": 22, "650 nm": 26}, "permittivity_at_633_nm": {"ε1": -0.08, "ε2": 2.2}, "dip_in_reflectance": {"wavelength_nm": 530, "reflectance_percent": 8}, "interband_ε2": {"0.5 eV": 37, "0.75 eV": 6.9, "1 eV": 2.9, "1.25 eV": 2.1, "1.5 eV": 1.9, "2 eV": 1.9, "3 eV": 2.2, "5 eV": 9.1}, "plasmonic_quality_−ε1/ε2_at_633_nm": 0.04, "colour_CIELAB": {"L*": 41, "a*": 23, "b*": -9, "C*": 24}, "sunlight_absorbed_by_an_opaque_piece_percent": 50, "daylight_through_a_10_nm_film_percent": 82, "width_of_hyperbolic_range_eV": 0.0, "absorption_of_a_small_sphere_in_water_um2_per_um3": {"400 to 700 nm": 15, "700 to 1350 nm": 27}, "mean_interband_ε2_from_800_to_2500_nm": 6.4}, "structure": {"cell": {"a": 8.745, "b": 12.362, "c": 4.352}, "sites": [["Ca", "2a", 0, 0, 0], ["Y", "2b", 0.5, 0, 0], ["Y", "4f", 0.25, 0.25, 0.5], ["Te", "4h", 0.2515, 0, 0.5], ["Te", "4i", 0, 0.2504, 0]], "relaxed_in": "r²SCAN+rVV10", "starting_structure": "a calculated one from the Alexandria database"}, "ground_state": {"method": "r²SCAN+rVV10", "program": "dft", "energy_above_hull_meV_per_atom": 35, "magnetic_order": "none"}, "notes_on_the_results": {"notes": ["The free electrons' plasma energy is 4.53 eV (4.2 along a, 4.4 along b and 4.9 along c). The plasmon is given for light polarised along c, where the crystal conducts best. That polarisation's ε₁ first rises through zero at 1.99 eV, but with an ε₂ of 2.0 that is too damped to count as a plasmon. With such a loss a zero counts only if its width is under a fifth of its energy, and this one's width is 0.62 eV. The lowest zero that is sharp, or has little loss, is the plasmon at 15.63 eV.", "Up to 8 eV, the mean ε₂ of the transitions between bands has a local peak of 9.6 at 5.2 eV. For light polarised along c, the ε₂ of the transitions between bands is already over 1 at 0.3 eV, the lowest energy that is looked at, so no onset is given. A clear window, in which it stays under 1 just above the plasmon, is looked for only where the plasmon lies under 5 eV.", "At 633 nm, depending on the polarisation, it reflects 22% along a, 21% along b and 23% along c, a contrast of 2 points.", "Between 0.5 and 5 eV, a small sphere of it in water absorbs with its most prominent peak at 1.60 eV, where its cross-section for each volume is 68 μm² per μm³ and ε is −3.5 + 2.3i for the polarisation that absorbs most. The sphere's plasmon needs ε₁ near −3.5 and a small ε₂."]}, "run_times": {"this_property": ["r²SCAN+rVV10 single point with independent-particle optics (8 atoms, 250 k-points, 139 bands, k·p interpolation between the k-points): 1.9 min on 4 vCPUs (AMD EPYC)."]}}